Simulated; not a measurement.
{"formula": "Gd2Pd2O7", "space_group": "Fd-3m", "property": "relaxed structure and formation energy", "method": {"name": "r²SCAN", "program": "dft", "known_error": "On oxides and halides in our tests, it missed measured formation enthalpies by 0.07 eV per atom and volumes by 1% on average. Its competing phases and elements may have used any of our builds. Put on one zero, their energies agreed within 0.13 meV per atom in nine of ten, but about one magnetic run in fifty ended in another state."}, "notes": ["A learned potential took the relaxation's first steps, and DFT finished it. No distortion of lower symmetry was looked for, except any that an order of spins or orbitals brings, so the crystal may be unstable against one.", "The hull is built from a list of measured and predicted phases of these elements, in the same method. Most of those were relaxed by a learned potential and then loosely by DFT, which in a few left the potential's cell as it was.", "In our tests the cohesive energies of 22 transition metals missed by 0.4 eV per atom on average, and a compound carries its elements' errors in proportion.", "A label such as O1 counts that element's sites, in the structure's order.", "Our list of phases has no other structure of this formula, so none was compared.", "The gap in r²SCAN is typically 20 to 30% too narrow, by our tests.", "r²SCAN can choose the wrong magnetic order, or give one to a crystal that really has none."], "values": {"formation_energy_eV_per_atom": -2.075, "energy_above_hull_meV_per_atom": 0, "cohesive_energy_eV_per_atom": 5.36, "band_gap_eV": 1.12, "gap_is_direct": false, "least_direct_gap_eV": 1.57, "density_g_per_cm3": 7.93, "volume_Å3_per_atom": 12.18, "magnetic_order": "antiferromagnetic", "kind_of_order_is_decided_in_this_method": true, "net_moment_μB_per_formula_unit": 0.0, "dimensions_of_bonding": 3, "is_polar": false, "nearest_neighbours_Å": {"Pd–O": 2.01, "Gd–O": 2.22}, "neighbours": {"Gd": "8 O (2 at 2.22 and 6 at 2.47 Å)", "Pd": "6 O at 2.01 Å [PdO₆ octahedron, angles 81 to 99°]", "O1": "4 Gd at 2.22 Å", "O2": "2 Pd at 2.01 Å (128° apart) and 2 Gd at 2.47 Å"}, "shortest_distances_of_other_pairs_Å": {"Gd–Gd": 3.62, "Gd–Pd": 3.62, "Pd–Pd": 3.62}, "lowest_mixture_of_other_formulas": [{"formula": "GdPd2O4", "space_group": "I4_1/a", "share_of_atoms": 0.477, "formation_energy_eV_per_atom": -1.762, "structure_is_from": "the Materials Project"}, {"formula": "Gd5Pd2O12", "space_group": "C2/m", "share_of_atoms": 0.432, "formation_energy_eV_per_atom": -2.648, "structure_is_by_analogy": true}, {"formula": "O2", "space_group": "C2/m", "share_of_atoms": 0.091, "formation_energy_eV_per_atom": -0.028, "structure_is_from": "the Materials Project"}], "energy_above_that_mixture_meV_per_atom": -88}, "structure": {"origin_choice": 2, "cell": {"a": 10.233}, "sites": [["Gd", "16c", 0, 0, 0], ["Pd", "16d", 0.5, 0.5, 0.5], ["O", "8a", 0.125, 0.125, 0.125], ["O", "48f", 0.4139, 0.125, 0.125]], "relaxed_in": "r²SCAN", "before_relaxation": {"source": "a guess, made by putting other elements into another crystal's structure, and relaxing or resizing it with learned potentials", "space_group": "Fd-3m", "origin_choice": 2, "cell": {"a": 10.235}, "sites": [["Gd", "16c", 0, 0, 0], ["Pd", "16d", 0.5, 0.5, 0.5], ["O", "8a", 0.125, 0.125, 0.125], ["O", "48f", 0.4138, 0.125, 0.125]]}}, "notes_on_the_results": {"notes": ["Through its 8 O, Gd shares edges with 6 Gd and 6 Pd. Through its 6 O, Pd shares edges with 6 Gd, and corners with 6 Pd (Pd–O–Pd 128°).", "The formation energy is relative to ferromagnetic hcp Gd, fcc Pd (ferromagnetic in r²SCAN, unlike the real metal; the moments lower that metal by about 10 meV per Pd atom) and O₂ molecules.", "The relaxed crystal is itself among the listed phases, one built by analogy with a form of Ho₂Pd₂O₇.", "The band gap is indirect, from X to Γ. The least direct gap lies at a point near k = (0.44, 0, 0). Here k is in the reciprocal axes of the conventional cell."]}, "run_times": {"relaxation_and_ground_state": ["The learned potential PET-OMat, first guess at the structure, which DFT may not use (22 atoms): 10 s on 4 vCPUs (AMD EPYC).", "r²SCAN single point, 8 runs (spin-polarised): from 12 s (22 atoms, 3×3×3 k-mesh, light settings) to 49 s (44 atoms, 16 k-points, light settings) on 4 vCPUs (Intel Xeon), summing to 3.5 min.", "r²SCAN single point, 2 runs (22 atoms, 5×5×5 k-mesh, spin-polarised): 20 to 23 s each on 16 vCPUs (Intel Xeon).", "r²SCAN relaxation (22 atoms, 4×4×4 k-mesh, spin-polarised, 5 steps): 17 s on 16 vCPUs (Intel Xeon).", "r²SCAN single point with band energies, 3 runs (22 atoms, 5×5×5 k-mesh, spin-polarised): from 15 s (bands at 26 k-points) to 31 s (bands at 52 k-points) on 16 vCPUs (Intel Xeon), summing to 74 s.", "Together these used 51 vCPU-minutes."]}}